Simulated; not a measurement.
{"formula": "Y2ScVO6", "space_group": "R3", "property": "magnetocrystalline anisotropy and orbital moments", "method": {"name": "r²SCAN with spin–orbit coupling, in the projected form, by second variation", "program": "dft", "known_error": "Our tests hardly cover such a crystal, and so don't give its error. r²SCAN has no unique form for spins that can tilt. On 60 random magnets with small cells, in the DFT code but with older PAW data and coarser k-meshes, the spin–orbit part in its multicollinear form, which we trust less, differed from the projected form's by a median of 21%, and had the other sign for 6. In the projected form, second variation came within 10% of self-consistent runs for 56 of the 58 of those that had both."}, "notes": ["These values belong to the calculated collinear order, which may well not be the real one, and another order would have others.", "Spin–orbit coupling is added to the collinear state by second variation. In r²SCAN the spin moments within atomic spheres are V ±1.51 μB. This calculation leaves out the U, so its moments and gap differ from the ground state's. Without spin–orbit coupling, and on a rough k-mesh, the gap is about 0.9 eV.", "The anisotropy is for 0 K, and includes the dipolar energy. We haven't tested the orbital moments against measurements.", "The remaining notes are on the crystal's structure and ground state.", "In our tests on oxides, the gap in r²SCAN with a U missed measured ones by 0.5 eV on average, and was about as often too wide as too narrow.", "r²SCAN+U can choose the wrong magnetic order, or give one to a crystal that really has none."], "caution": "Some of these results are doubtful; see the notes after them.", "values": {"anisotropy_constant_MJ_per_m3": -0.15, "anisotropy_energy_meV_per_magnetic_atom": -0.11, "easy_plane_at_right_angles_to": "[0.07 0.03 1]", "direction_is_clear_of_the_known_error": null, "orbital_moments_μB": {"spins along [0.07 0.03 1]": {"V": -0.024}, "spins along b": {"V": -0.035}}}, "structure": {"cell": {"a": 5.496, "c": 14.077}, "sites": [["Y", "3a", 0, 0, 0], ["Y", "3a", 0, 0, 0.4969], ["Sc", "3a", 0, 0, 0.2209], ["V", "3a", 0, 0, 0.7179], ["O", "9b", 0.0639, 0.3464, 0.7876], ["O", "9b", 0.0702, 0.7121, 0.2898]], "relaxed_in": "r²SCAN+U (U = 1 eV on V)", "starting_structure": "a calculated one from the Alexandria database"}, "ground_state": {"method": "r²SCAN+U", "program": "dft", "energy_above_hull_meV_per_atom": 59, "magnetic_order": "antiferromagnetic", "kind_of_order_is_decided_in_this_method": false}, "notes_on_the_results": {"notes": ["In the calculated order, spins are opposed in 2/3 of the V–V pairs at 5.50 Å and in 1/3 at 5.66 Å. The real crystal's pattern can be another.", "These values may be far off, even in sign, since it is an insulator whose V has 2 of one spin's d orbitals, and none of the other's, over 80% full.", "The spins come out lying in the plane at right angles to [0.07 0.03 1]. Along [0.07 0.03 1] they cost 0.113 meV per magnetic atom more, so K = −0.147 MJ/m³. In our tests on insulators semilocal functionals have missed by as much as this K, so which direction is easiest is in some doubt. The order has less symmetry than the crystal, and this is for the domain whose spins are reversed by the shortest step along [110] and kept by that along b.", "In meV per magnetic atom, the energy along b less that along [0.07 0.03 1] is made of −0.111 from spin–orbit coupling in second variation and −0.002 from the dipolar fields between the atoms (without a sample's shape). Half the change in each element's spin–orbit energy is Y +0.006, Sc +0.001, V −0.109, O −0.008. That splits what two elements cause together equally between them, and would add up to the first part if second order were exact.", "Orbital moments are means over a site's atoms, projected on orthogonalised (Löwdin) atomic orbitals, in second variation, and positive where parallel to the atom's spin.", "The dipolar part is summed over the spin density of the run without spin–orbit coupling. It leaves out each atom's field on itself, taking an atom to be all the points that lie nearest to it. With touching spheres as the atoms, it would be −0.005 meV per magnetic atom, in place of −0.002.", "In its projected form, r²SCAN sees the spin density only along the direction that is being tested, so a tilt of the spins away from that direction has no exchange field.", "The finest k-mesh has 600 points, with a smearing of 0.05 eV. The directions are compared by their free energies at that smearing. The PAW data and the cutoff, of 594 eV, are the defaults of the DFT code.", "The remaining notes are on the crystal's structure and ground state.", "The magnetic order is undecided, since the lowest states are too close to rank with confidence.", "The gap depends on the order: in r²SCAN+U and on the same k-points, another state, with a net moment of 2.0 μB per formula unit, has a gap that is 0.07 eV narrower."]}, "run_times": {"this_property": ["r²SCAN single point, 2 runs (20 atoms, spin-polarised): 5.4 min (48 k-points) and 6.2 min (75 k-points) on 8 vCPUs (Intel Xeon).", "NumPy and SciPy, dipolar sum over the spin density: 26 s on 8 vCPUs (Intel Xeon).", "r²SCAN single point with force-theorem magnetic anisotropy, continued from the converged state (20 atoms, 75 k-points, 600-point k-mesh for the non-self-consistent bands, spin-polarised): 28 min on 8 vCPUs (Intel Xeon).", "Together these used 5.3 vCPU-hours."]}}